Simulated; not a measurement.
{"formula": "Y2CdS4", "space_group": "Fd-3m", "property": "band gap", "method": {"name": "HSE06, without phonons or spin–orbit coupling, but for the values that name the coupling", "program": "dft", "known_error": "In our tests on 150 semiconductors to which it gave 1 to 4 eV, HSE06 missed the measured gap by 0.3 eV on average, and was up to about 1 eV too narrow in ionic ones."}, "caution": "The crystal's structure or ground state is in some doubt; see the notes after the results.", "structure": {"origin_choice": 2, "cell": {"a": 11.206}, "sites": [["Y", "16c", 0, 0, 0], ["Cd", "8b", 0.375, 0.375, 0.375], ["S", "32e", 0.2434, 0.2434, 0.2434]], "relaxed_in": "r²SCAN+rVV10", "starting_structure": "a calculated one from the Materials Project"}, "values": {"band_gap_eV": 2.1, "gap_type": "direct", "valence_top_at": "Γ", "conduction_bottom_at": "Γ", "least_direct_gap_eV": 2.1, "band_gap_with_spin_orbit_eV": 2.08}, "ground_state": {"method": "r²SCAN+rVV10", "program": "dft", "energy_above_hull_meV_per_atom": 6, "band_gap_eV": 1.54, "magnetic_order": "none"}, "notes_on_the_results": {"notes": ["The gap with spin–orbit coupling is HSE06's, less the 0.02 eV that the coupling takes from the gap in r²SCAN on this structure.", "The remaining notes are on the crystal's structure and ground state.", "Learned potentials relaxed some other structures of this formula and put them higher, and DFT didn't calculate them, so one may still be lower."]}, "run_times": {"this_property": ["HSE06 single point with band energies (14 atoms, 3×3×3 k-mesh, bands at 1 k-point): 17 s on 16 vCPUs (AMD EPYC).", "r²SCAN single point, 2 runs (14 atoms): 7 s (3×3×3 k-mesh) and 7 s (5×5×5 k-mesh) on 4 vCPUs (AMD EPYC).", "r²SCAN single point with band energies, 2 runs (14 atoms, 3×3×3 k-mesh): 6 s (bands at 20 k-points) and 6 s (bands at 2 k-points) on 4 vCPUs (AMD EPYC).", "r²SCAN+SOC single point with band energies (14 atoms, 3×3×3 k-mesh, with a search for the band edges over many further k-points): 8 s on 16 vCPUs (AMD EPYC).", "Together these used 8.4 vCPU-minutes.", "Of these, the runs added for a study of the band edges with spin–orbit coupling (methods run: r²SCAN, r²SCAN+SOC) used 3.9 vCPU-minutes.", "A calculation may also rest on runs that weren't added for it."]}}